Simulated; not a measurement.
{"formula": "TiNiP2", "space_group": "P4/nmm", "property": "relaxed structure and formation energy", "method": {"name": "r²SCAN", "program": "dft", "known_error": "On compounds other than oxides and halides in our tests, it missed measured formation enthalpies by 0.06 eV per atom and volumes by 1.6% on average. Its competing phases and elements may have used any of our builds. Put on one zero, their energies agreed within 0.13 meV per atom in nine of ten, but about one magnetic run in fifty ended in another state."}, "notes": ["A learned potential took the relaxation's first steps, and DFT finished it. No distortion of lower symmetry was looked for, except any that an order of spins or orbitals brings, so the crystal may be unstable against one.", "The hull is built from a list of measured and predicted phases of these elements, in the same method. Most of those were relaxed by a learned potential and then loosely by DFT, which in a few left the potential's cell as it was.", "In our tests the cohesive energies of 22 transition metals missed by 0.4 eV per atom on average, and a compound carries its elements' errors in proportion.", "The states at the Fermi level are averaged over about 0.1 eV.", "A label such as P1 counts that element's sites, in the structure's order.", "The formation energy is relative to ω-Ti (lower in r²SCAN than its usual form), ferromagnetic fcc Ni and black P (measured enthalpies usually start from red P or else from white P, which lies higher)."], "structure": {"origin_choice": 2, "cell": {"a": 3.49, "c": 8.527}, "sites": [["Ti", "2c", 0.25, 0.25, 0.2782], ["Ni", "2a", 0.75, 0.25, 0], ["P", "2b", 0.75, 0.25, 0.5], ["P", "2c", 0.25, 0.25, 0.8351]], "relaxed_in": "r²SCAN", "before_relaxation": {"source": "a calculated one from the Alexandria database", "space_group": "P4/nmm", "origin_choice": 2, "cell": {"a": 3.511, "c": 8.528}, "sites": [["Ti", "2c", 0.25, 0.25, 0.2784], ["Ni", "2a", 0.75, 0.25, 0], ["P", "2b", 0.75, 0.25, 0.5], ["P", "2c", 0.25, 0.25, 0.8326]]}}, "values": {"formation_energy_eV_per_atom": -0.845, "energy_above_hull_meV_per_atom": 74, "cohesive_energy_eV_per_atom": 4.87, "band_gap_eV": 0.0, "states_at_fermi_level_per_eV_per_atom": 0.25, "unenhanced_sommerfeld_coefficient_mJ_per_K2_per_mol_of_atoms": 0.59, "density_g_per_cm3": 5.39, "volume_Å3_per_atom": 12.98, "magnetic_order": "none", "dimensions_of_bonding": 3, "is_polar": false, "nearest_neighbours_Å": {"Ni–P": 2.24, "P–P": 2.47, "Ti–P": 2.57}, "neighbours": {"Ti": "8 P (4 at 2.57 and 4 at 2.65 Å), 4 Ni at 2.94 Å and 4 Ti at 3.49 Å", "Ni": "4 P at 2.24 Å, 4 Ni at 2.47 Å and 4 Ti at 2.94 Å [NiP₄ tetrahedron, angles 102 to 113°]", "P1": "4 P at 2.47 Å and 4 Ti at 2.57 Å", "P2": "4 Ni at 2.24 Å and 4 Ti at 2.65 Å"}, "lowest_mixture_of_other_formulas": [{"formula": "Ti3Ni4P4", "space_group": "Pm", "share_of_atoms": 0.393, "formation_energy_eV_per_atom": -1.024, "structure_is_from": "OQMD"}, {"formula": "NiP2", "space_group": "Pnnm", "share_of_atoms": 0.321, "formation_energy_eV_per_atom": -0.436, "structure_is_by_analogy": true}, {"formula": "TiP", "space_group": "P6_3/mmc", "share_of_atoms": 0.286, "formation_energy_eV_per_atom": -1.314, "structure_is_from": "the Materials Project"}], "energy_above_that_mixture_meV_per_atom": 74}, "notes_on_the_results": {"notes": ["Through its 8 P, Ti shares faces with 4 Ti, edges with 4 Ti and 4 Ni, and corners with 4 Ti and 8 Ni. Through its 4 P, Ni shares edges with 4 Ti and 4 Ni, and corners with 8 Ti and 4 Ni (Ni–P–Ni 102°).", "Another structure of this formula, one from Alexandria in space group Pnma, lies 14 meV per atom below the crystal. That structure has a formation energy of −0.859 eV per atom and 13.2 Å³ per atom, and is listed with 16 atoms in its primitive cell. On its own mesh of k-points, that structure's gap is zero in r²SCAN.", "The NiP₂ in the mixture lies 20 meV per atom below a measured form, which is in space group C2/c (COD 1526196).", "The relaxed crystal is itself among the listed phases, one built by analogy.", "No lower state came from starting with parallel or opposed spins.", "Its electrons could fill whole bands, but these overlap the next by at least 1.06 eV."]}, "run_times": {"relaxation_and_ground_state": ["The learned potential PET-OMat, first guess at the structure, which DFT may not use (8 atoms): 7 s on 4 vCPUs (AMD EPYC).", "r²SCAN single point, 10 runs: from 7 s (8 atoms, 100 k-points, spin-polarised) to 35 s (16 atoms, 144 k-points, spin-polarised, light settings) on 4 vCPUs, summing to 2.4 min.", "r²SCAN single point, 2 runs (16 atoms, 150 k-points, spin-polarised, light settings): 8 to 10 s each on 16 vCPUs (AMD EPYC).", "r²SCAN relaxation (8 atoms, 384 k-points, 6 steps): 13 s on 4 vCPUs (AMD EPYC).", "r²SCAN relaxation (8 atoms, 784 k-points, 4 steps): 7 s on 16 vCPUs (AMD EPYC).", "r²SCAN single point with band energies (8 atoms, 432 k-points, bands at 205 k-points): 32 s on 4 vCPUs (Intel Xeon).", "Together these used 20 vCPU-minutes."]}}